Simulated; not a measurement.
{"formula": "Mg4Ta2O9", "space_group": "P-3c1", "property": "vacancy", "of": {"defect": "O vacancy", "site": ["O", "6f", 0.2885, 0, 0.25], "charge": 0}, "method": {"name": "r²SCAN supercell, relaxed in a fixed cell", "program": "dft", "known_error": "In 25 pure metals the vacancy's energy was 0.3 eV from the measured one on average and up to 1.1 eV off, and O's in twelve oxides 0.8 eV and up to 1.9; no alloy or metallic compound was checked, and of magnetic compounds only two oxides, whose O vacancies were 0.3 and 0.9 eV too high."}, "notes": ["It is in a supercell of 120 atoms that repeats every 10.3 Å.", "In the compound the chemical potential of O is at most its element's, and wherever it is lower, the vacancy costs less by as much.", "Only the neutral defect was calculated, though in a crystal with a gap a charged one may cost less.", "An element's sites are numbered in the order in which the structure lists them.", "The values leave out spin–orbit coupling.", "The remaining notes are on the crystal's structure and ground state.", "In a wide-gap oxide of Ti, V, Nb, Ta, Mo or W, the gap in r²SCAN is typically 0 to 15% below the measured edge of absorption, by our tests."], "values": {"formation_energy_with_its_atom_put_in_its_element_eV": 6.44, "the_same_with_no_atom_moved_eV": 6.52, "element_as": "O₂ molecules", "change_of_net_moment_muB": 0.0}, "structure": {"cell": {"a": 5.155, "c": 14.029}, "sites": [["Mg", "4d", "1/3", "2/3", 0.0162], ["Mg", "4d", "1/3", "2/3", 0.3094], ["Ta", "4c", 0, 0, 0.1427], ["O", "6f", 0.2885, 0, 0.25], ["O", "12g", 0.0287, 0.3467, 0.9153]], "relaxed_in": "r²SCAN", "starting_structure": "a measured one from the Crystallography Open Database"}, "ground_state": {"method": "r²SCAN", "program": "dft", "energy_above_hull_meV_per_atom": 0, "magnetic_order": "none"}, "notes_on_the_results": {"notes": ["Of the sites that DFT relaxed, the cheapest is O1.", "Relaxing moves the nearest atoms: 2 Mg by 0.02 Å outwards on average; 2 Ta by 0.01 Å inwards on average.", "The crystal's gap in r²SCAN is 4.85 eV, and the vacancy leaves 2.0 electrons in it, about 2.9 eV above the valence band.", "A learned potential (PET-OMat) gave DFT its first guesses, and found no other low minimum by pushing the atoms around this vacancy. Also relaxed: O2, 0.81 eV higher (its largest move is Ta's 0.07 Å and its highest filled level lies about 3.2 eV above the valence band)."]}, "run_times": {"this_property": ["The learned potential PET-OMat, relaxations of a supercell with a vacancy (119 atoms, 2 defect positions): 71 s on 16 vCPUs (Intel Xeon).", "r²SCAN relaxation in a fixed cell, 3 runs (9 k-points): from 4.5 min (120 atoms, 4 steps) to 9.1 min (119 atoms, 7 steps) on 16 vCPUs (AMD EPYC), summing to 21 min.", "r²SCAN single point, 7 runs (119 atoms): from 63 s (9 k-points) to 7.8 min (9 k-points, spin-polarised) on 16 vCPUs (AMD EPYC), summing to 26 min.", "r²SCAN single point (30 atoms, 72 k-points): 8 s on 4 vCPUs (AMD EPYC).", "Together these used 13 vCPU-hours.", "Its runs, timed or not, include those on the perfect crystal, but not any shared ones behind its element's energy."]}}